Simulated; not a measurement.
{"formula": "InAsSe3", "space_group": "Cmc2_1", "property": "effective masses", "method": {"name": "r²SCAN+rVV10 without spin–orbit coupling or phonons, as the bare bands' conductivity masses, averaged over each edge's carriers at 300 K", "program": "The DFT code and BoltzTraP2 26.3.1", "known_error": "In our tests against HSE06 with spin–orbit coupling, r²SCAN's mean masses were 8% off for the electrons of 12 semiconductors and 13% off for the holes of nine, which were mostly too light."}, "notes": ["The layers lie in the ac plane.", "A carrier's mass is the harmonic mean over directions.", "The distance to the next band is the least at one k-point, among the states within 0.1 eV of the edge.", "Spin–orbit coupling on its heavy atoms can change the masses markedly.", "Coordinates of k are in the reciprocal axes of the conventional cell."], "caution": "The crystal's structure or ground state is in some doubt; see the notes after the results.", "values": {"electron_mass_mₑ": 0.26, "electron_masses_by_direction_mₑ": {"along a": 0.15, "along b": 0.32, "along c": 0.57}, "electron_mass_within_layers_mₑ": 0.24, "electron_density_of_states_mass_mₑ": 0.44, "effective_density_of_conduction_states_at_300_K_per_cm3": 7.3e+18, "conduction_bottom_at": "near k = (0, 0.33, 0)", "distance_to_the_next_conduction_band_eV": 0.1, "hole_mass_mₑ": 0.59, "hole_masses_by_direction_mₑ": {"along a": 0.33, "along c": 0.59, "along b": 3.1}, "hole_mass_within_layers_mₑ": 0.42, "hole_density_of_states_mass_mₑ": 1.4, "effective_density_of_valence_states_at_300_K_per_cm3": 4.2e+19, "valence_top_at": "near k = (0.19, 1, 0)", "distance_to_the_next_valence_band_eV": 0.05}, "structure": {"cell": {"a": 3.855, "b": 19.414, "c": 6.598}, "sites": [["In", "4a", 0, 0.162, 0], ["As", "4a", 0, 0.3522, 0.0001], ["Se", "4a", 0, 0.0791, 0.3424], ["Se", "4a", 0, 0.2502, 0.6535], ["Se", "4a", 0, 0.4164, 0.3236]], "relaxed_in": "r²SCAN+rVV10", "starting_structure": "a calculated one from the Alexandria database"}, "ground_state": {"method": "r²SCAN+rVV10", "program": "dft", "energy_above_hull_meV_per_atom": 4, "magnetic_order": "none"}, "notes_on_the_results": {"notes": ["The remaining notes are on the crystal's structure and ground state.", "The crystal's relaxation moved far from the starting structure.", "At its size, the gap in r²SCAN+rVV10 is typically 20 to 40% too narrow, by our tests, and can be under half the real one."]}, "run_times": {"this_property": ["r²SCAN+rVV10 single point with band energies, 2 runs (10 atoms, 36 k-points): 6 s (bands at 2 k-points) and 15 s (bands at 51 k-points) on 4 vCPUs (AMD EPYC).", "r²SCAN+rVV10 single point with band energies, 5 runs (10 atoms, 36 k-points): from 14 s (bands at 240 k-points) to 22 s (bands at 320 k-points) on 16 vCPUs (AMD EPYC), summing to 90 s.", "BoltzTraP2, band interpolation and Boltzmann transport (10 atoms, 5 bands, 749 irreducible k-points): 42 s on 4 vCPUs (Intel Xeon).", "Together these used 28 vCPU-minutes."]}}